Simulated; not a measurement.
{"property": "adsorption energy", "adsorbate": "N", "adsorbate_name": "nitrogen atom", "adsorbate_formula": "N", "surface": "bare Ta(110)", "series": ["Adsorption of single atoms on bare Ta(110), changing the element", "Adsorption of NHx on bare Ta(110), changing the number of H", "Adsorption of N on the close-packed faces of bare metals, changing the metal"], "definition": "The energy of the slab with one adsorbate, less those of the relaxed clean slab and the free adsorbate, so that a negative one means binding. It has no zero-point, thermal or spin–orbit term.", "method": "Plane-wave PAW DFT, with a dipole correction and Gaussian smearing of 0.2 eV, extrapolated to none. r²SCAN+rVV10 relaxed the slabs at a cutoff of 570 eV with a shifted 3×3 mesh. rev-vdW-DF2, vdW-DF2 and RPBE each relaxed the lowest structure and its references again, with no search of its own (so a looser form may be lower in it) and with the slab scaled to its own lattice, at 510 eV (570 for vdW-DF2). The free adsorbate is in a box, at Γ with 0.01 eV of smearing. The DFT code's cutoffs are the middle of a smooth edge, and its single points have its search for lower electronic states. The slab's runs have no spin, and that with the adsorbate was tested for a magnetic state.", "slab": "The slab was cut from the bulk crystal, with 4 atomic layers. The lowest 2 are held at the bulk's places. Its cell has 64 Ta, and one adsorbate on one side, which is 0.81 per nm².", "search": "The learned potential PET-MAD with D3 and another learned potential proposed poses from 128 starts and 8 further moves. DFT took a few steps in 2 trials, and went on to relax 2. The search didn't look for reactions with the surface or for sites beneath it, which may lie lower. Starts were put in contact, so a barrier may lie between the gas and a structure here.", "known_errors": "Against 21 measured energies of atoms, CH₃, CO and NO on late transition metals, most at a higher coverage than ours, r²SCAN+rVV10 failed our check. It missed them by 0.55 eV on average (23% of their mean), always binding too strongly, and changes between like cases by 0.14 eV (38%). The other methods' errors in the energies were 20% in rev-vdW-DF2, 8% in vdW-DF2 and 8% in RPBE. For CO and NO alone r²SCAN+rVV10's error was 51%, and it put CO on another site on 4 of 5 metals where it is measured on top. Against the RPA on its own structures, on Cu, Ru, Mo and TiN, r²SCAN+rVV10 bound molecules more strongly by 0.42 eV on average (44%, in 38 cases), and atoms and radicals by 0.45 eV (12%, in 17). rev-vdW-DF2 did so by 21% and 13%. In 70 random cases, two searches that were at least as thorough as this one differed by over 0.05 eV in five (by up to 1.2 eV, or about 50%), and in a sixth only one of them found a minimum with the molecule whole. So a lower structure is missed in a few per cent or more. In 25 cases, 1.3 to 2 times the area moved the energy by 0.02 eV on average (1%), and 0.19 at most. On ten metallic faces two more held layers moved CO's and O's energies by 0.06 eV on average (2%), and by 0.13 at most.", "adsorption_energy_eV": {"r²SCAN+rVV10": -8.27, "rev-vdW-DF2": -8.23, "vdW-DF2": -7.75, "RPBE": -7.75}, "agreement": "The 4 functionals agree on the sign. They span 0.52 eV, or 6% of r²SCAN+rVV10's value.", "the_same_from_half_of_N2_eV": {"r²SCAN+rVV10": -3.48, "rev-vdW-DF2": -3.07, "vdW-DF2": -2.63, "RPBE": -2.68}, "in_r²SCAN+rVV10": {"geometry": {"about": "A bond here is a distance within 0.4 Å of the sum of two covalent radii, or 0.3 Å with H.", "binding": "It is bonded to 5 Ta of the surface.", "bonds_to_the_surface": {"adsorbate N to surface Ta": {"ang": [2.02, 2.02, 2.22, 2.22, 2.43], "bond_index_ICOBI": [0.74, 0.74, 0.46, 0.46, 0.26]}}, "height_of_its_lowest_N_over_the_outermost_Ta_ang": 0.25, "largest_move_in_the_slab_but_for_H_ang": {"Ta": 0.38}, "shortest_distance_to_its_periodic_images_ang": 11.41}, "parts_of_the_energy_eV": {"straining_the_slab": 0.5, "joining_the_two_in_those_shapes": -8.77}, "rVV10's_term_within_the_whole_eV": -0.13, "bader_charges_e": {"net_on_the_adsorbate's_atoms": -1.73, "at_its_closest_bonds_before_and_after": {"surface Ta": [-0.13, 0.35]}}, "work_function_clean_and_covered_eV": [4.98, 4.91], "d_band_centre_of_the_clean_site_from_the_fermi_level_eV": {"Ta": 1.24}, "moments_muB": {"free_adsorbate": 3.0, "clean_slab": 0.0, "slab_with_the_adsorbate": 0.0, "of_which_on_the_adsorbate_by_hirshfeld": 0.0}, "vibrations": {"about": "Harmonic and unscaled. The slab is fixed. Modes against the surface are rough, and those under 100 cm⁻¹ aren't listed.", "adsorbed_per_cm": [709, 437, 314], "change_of_zero_point_energy_on_adsorption_eV": 0.09}, "other_relaxed_structures": [{"binding": "It is bonded to 3 Ta of the surface, in a hollow with no atom of the next layer beneath it.", "closest_bonds": ["adsorbate N to surface Ta, 2.00 Å", "adsorbate N to surface Ta, 2.00 Å"], "energy_from_the_same_zero_eV": -7.68}], "structure": {"about": "In Å, from the slab's nearest atom, with z along the outward normal.", "cell_ang": [[11.41, 0.0, 0.0], [-3.803, 10.757, 0.0], [0.0, 0.0, 24.0]], "adsorbate": ["N -1.16 -1.64 0.18"], "nearest_atoms_of_the_slab": ["Ta 0.00 0.00 0.00", "Ta -2.32 -3.28 0.00", "Ta 0.64 -2.92 -0.11", "Ta -2.96 -0.37 -0.11", "Ta -1.16 -1.64 -2.26", "Ta -4.01 -1.67 -2.32", "Ta -2.08 1.05 -2.32", "Ta 1.69 -1.61 -2.32", "Ta -0.24 -4.34 -2.32", "Ta -1.20 2.48 -0.08"]}}, "as_the_other_functionals_relaxed_it": {"rev-vdW-DF2": {"lattice_longer_by_percent": 0.2, "bond_from_its_N_to_Ta_ang": 2.02}, "vdW-DF2": {"lattice_longer_by_percent": 2.7, "bond_from_its_N_to_Ta_ang": 2.06}, "RPBE": {"lattice_longer_by_percent": 1.4, "bond_from_its_N_to_Ta_ang": 2.04}}, "orbital_levels_from_the_vacuum_eV": {"about": "An empty level within 1.2 eV of the vacuum is left out.", "r²SCAN+rVV10": {"free_adsorbate": {"highest_filled": -8.85, "lowest_empty": -3.11}}}, "runs_below": "They are those on the slab with its adsorbate, and any that ran out of memory. The references' had like inputs, and are left out with their warnings. The first steps were stopped after six on purpose, which the DFT code can call a failure.", "run_times": ["relaxations with a learned potential, and not DFT (65 atoms): 8 s on one shared H100.", "search for poses with the learned potential PET-MAD-S 1.6.0 and D3 (65 atoms): 160 s on 16 vCPUs (Intel Xeon).", "run in the DFT code that needed more memory, 7 runs: 252 to 841 s each on 8 vCPUs (AMD EPYC).", "r²SCAN+rVV10 first steps from several poses in the DFT code (65 atoms): 603 s on 16 vCPUs (AMD EPYC).", "r²SCAN+rVV10 forces at displaced structures, for vibrations, in the DFT code (65 atoms): 1,016 s on 16 vCPUs (Intel Xeon).", "r²SCAN+rVV10 single point (65 atoms): 3,071 s on 16 vCPUs (AMD EPYC).", "r²SCAN+rVV10 single point (65 atoms): 877 s on 8 vCPUs (AMD EPYC).", "rev-vdW-DF2 relaxation (65 atoms): 484 s on 8 vCPUs (AMD EPYC).", "rev-vdW-DF2 single point (65 atoms): 206 s on 8 vCPUs (AMD EPYC).", "vdW-DF2 relaxation (65 atoms): 358 s on 16 vCPUs (AMD EPYC).", "vdW-DF2 single point (65 atoms): 237 s on 8 vCPUs (AMD EPYC).", "RPBE relaxation (65 atoms): 439 s on 8 vCPUs (AMD EPYC).", "RPBE single point (65 atoms): 201 s on 8 vCPUs (AMD EPYC)."]}